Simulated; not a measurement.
{"formula": "InGa3O6", "space_group": "Cm", "property": "band gap", "method": {"name": "HSE06, without phonons or spin–orbit coupling, but for the values that name the coupling", "program": "dft", "known_error": "In our tests on 31 oxides and halides of Zn, Cd, Ga, In, Ge, Sn or Sb, HSE06's gap was nearly always narrower than the measured one, by 0.55 eV on average."}, "notes": ["Coordinates of k are in the reciprocal axes of the conventional cell."], "caution": "The crystal's structure or ground state is in some doubt; see the notes after the results.", "structure": {"cell": {"a": 11.506, "b": 3.174, "c": 6.762, "beta": 109.03}, "sites": [["In", "2a", 0, 0, 0], ["Ga", "2a", 0.2506, 0, 0.6559], ["Ga", "2a", 0.4943, 0, 0.5225], ["Ga", "2a", 0.7876, 0, 0.245], ["O", "2a", 0.3601, 0, 0.9165], ["O", "2a", 0.3064, 0, 0.4131], ["O", "2a", 0.6668, 0, 0.5822], ["O", "2a", 0.6328, 0, 0.0739], ["O", "2a", 0.9572, 0, 0.291], ["O", "2a", 0.9923, 0, 0.6825]], "relaxed_in": "r²SCAN", "starting_structure": "a calculated one from the Alexandria database"}, "values": {"band_gap_eV": 3.35, "gap_type": "indirect", "valence_top_at": "zone-boundary point k = (0.5, 0.5, −0.5)", "conduction_bottom_at": "Γ", "least_direct_gap_eV": 3.61, "least_direct_gap_at": "Γ", "band_gap_with_spin_orbit_eV": 3.35}, "measured": ["Measured on (In0.25Ga0.75)2O3 (alloy): band gap 4.55 eV (PLD film).", "Measured on In0.5Ga1.5O3 (alloy, monoclinic beta-Ga2O3 type (dominant), C2/m): band gap 4.55 eV (film).", "Measured on (In0.25Ga0.75)2O3 (alloy): band gap 4.55 eV (film)."], "ground_state": {"method": "r²SCAN", "program": "dft", "energy_above_hull_meV_per_atom": 96, "band_gap_eV": 2.34, "magnetic_order": "none"}, "notes_on_the_results": {"notes": ["Spin–orbit coupling doesn't change the gap in r²SCAN on this structure, and so is taken not to change HSE06's.", "The remaining notes are on the crystal's structure and ground state.", "The crystal's relaxation moved far from the starting structure."]}, "run_times": {"this_property": ["HSE06 single point with band energies (10 atoms, 96 k-points, bands at 3 k-points): 16 min on 16 vCPUs (AMD EPYC).", "r²SCAN+SOC single point with band energies (10 atoms, 96 k-points, with a search for the band edges): 82 s on 16 vCPUs (Intel Xeon).", "Together these used 4.7 vCPU-hours.", "Of these, the runs added for a study of the band edges with spin–orbit coupling used 22 vCPU-minutes."]}}